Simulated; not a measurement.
{"formula": "Zr2BrCl3", "space_group": "P-6m2", "property": "effective masses", "method": {"name": "r²SCAN+rVV10 without spin–orbit coupling or phonons, as the bare bands' conductivity masses, averaged over each edge's carriers at 300 K", "program": "The DFT code and BoltzTraP2 26.3.1", "known_error": "In our tests against HSE06 with spin–orbit coupling, r²SCAN's mean masses were 8% off for the electrons of 12 semiconductors and 13% off for the holes of nine, which were mostly too light."}, "notes": ["A carrier's mass is the harmonic mean over directions.", "The distance to the next band is the least at one k-point, among the states within 0.1 eV of the edge.", "Values are capped at 50 mₑ. A heavier mass is only rough, and the interpolation's noise can make it far too light.", "Coordinates of k are in the reciprocal axes of the conventional cell."], "caution": "The crystal's structure or ground state is in some doubt; see the notes after the results.", "values": {"electron_mass_mₑ": 0.85, "electron_masses_by_direction_mₑ": {"in the ab plane": 0.74, "along c": 1.2}, "electron_density_of_states_mass_mₑ": 2.5, "effective_density_of_conduction_states_at_300_K_per_cm3": 1e+20, "conduction_bottom_at": "near k = (0.13, 0.13, 0)", "distance_to_the_next_conduction_band_eV": 0.0, "hole_mass_mₑ": 0.68, "hole_masses_by_direction_mₑ": {"in the ab plane": 0.46, "along c": "over 50"}, "hole_density_of_states_mass_mₑ": 1.3, "effective_density_of_valence_states_at_300_K_per_cm3": 3.6e+19, "valence_top_at": "K", "distance_to_the_next_valence_band_eV": 0.36}, "structure": {"cell": {"a": 3.426, "c": 26.33}, "sites": [["Zr", "1a", 0, 0, 0], ["Zr", "1b", 0, 0, 0.5], ["Zr", "2h", "1/3", "2/3", 0.2445], ["Br", "2h", "1/3", "2/3", 0.4288], ["Cl", "2g", 0, 0, 0.1801], ["Cl", "2g", 0, 0, 0.309], ["Cl", "2h", "1/3", "2/3", 0.0645]], "relaxed_in": "r²SCAN+rVV10", "starting_structure": "a calculated one from the Alexandria database"}, "ground_state": {"method": "r²SCAN+rVV10", "program": "dft", "energy_above_hull_meV_per_atom": 8, "magnetic_order": "none"}, "notes_on_the_results": {"notes": ["Holes, whose edge lies at K: 0.46 mₑ in the ab plane and over 100000 along c, with a harmonic mean of 0.68. Their density-of-states mass, with all bands and valleys, is 1.28 mₑ. At the edge's own wavevector, the next band lies 0.38 eV lower. Among the states within 0.1 eV of the edge, that vertical distance falls to about 0.36 eV.", "The remaining notes are on the crystal's structure and ground state.", "The crystal's relaxation began in space group P3m1 with 12 atoms in the primitive cell, and ended within 0.03 Å of the higher symmetry of space group P-6m2.", "At its size, the gap in r²SCAN+rVV10 is typically 20 to 40% too narrow, by our tests, and can be under half the real one."]}, "run_times": {"this_property": ["r²SCAN+rVV10 single point with band energies, 6 runs (12 atoms, 144 k-points): from 9 s (bands at 38 k-points) to 62 s (bands at 320 k-points) on 16 vCPUs (Intel Xeon), summing to 3.5 min.", "r²SCAN+rVV10 single point with band energies (12 atoms, 144 k-points, bands at 2 k-points): 10 s on 4 vCPUs (AMD EPYC).", "BoltzTraP2, band interpolation and Boltzmann transport (12 atoms, 11 bands, 454 irreducible k-points): 55 s on 4 vCPUs (AMD EPYC).", "Together these used 61 vCPU-minutes."]}}